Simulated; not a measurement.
{"formula": "Rb2NpW3O12", "space_group": "R-3m", "property": "relaxed structure and formation energy", "method": {"name": "r²SCAN+U (U = 1 eV on Np and 3 eV on W)", "program": "dft", "known_error": "On 18 oxides and halides of Np and Pu in our tests, each left out of the fit of its elements' energies, it missed measured formation enthalpies by 0.04 eV per atom on average, but, partly against estimated enthalpies, it put some halides 0.05 to 0.27 too low."}, "notes": ["A learned potential took the relaxation's first steps, and DFT finished it. No distortion of lower symmetry was looked for, except any that an order of spins or orbitals brings, so the crystal may be unstable against one.", "The values with spin–orbit coupling rest on a further run, with no atom moved and the spins started along c. All the others leave it out.", "The hull is built from a list of measured and predicted phases of these elements, in the same method. Most of those were relaxed by a learned potential and then loosely by DFT, which in a few left the potential's cell as it was.", "The energies of the metals with a U, and of O₂, F₂ and Cl₂, each have a shift that is fitted to measured formation enthalpies.", "A label such as O1 counts that element's sites, in the structure's order.", "The formation energy is relative to bcc Rb, Np's fitted energy, W's fitted energy and O₂'s fitted energy.", "Our list of phases has no other structure of this formula, so none was compared.", "The moments on neptunium are the spins alone, without the orbital moment, which opposes the spin and is usually as large or larger. The real moments on neptunium, and their order, may be quite different, or they may vanish.", "Neptunium has no stable isotope, so this crystal is radioactive.", "Its gap is called direct or indirect in the zone of the magnetic cell, which is twice as large as the crystal's primitive cell and folds its bands.", "The formation energy isn't corrected for spin–orbit coupling.", "In our tests on NpO₂ and PuO₂, the gap in r²SCAN+U was 0.9 to 1.4 eV too narrow (against the measured gaps in McCleskey et al., J. Appl. Phys. 113, 013515, 2013).", "With spin–orbit coupling a gap in r²SCAN+U is usually too narrow, so it needn't be nearer the real one than the gap without.", "r²SCAN+U can choose the wrong magnetic order, or give one to a crystal that really has none."], "caution": "Some of these results are doubtful; see the notes after them.", "structure": {"cell": {"a": 7.365, "c": 18.758}, "sites": [["Rb", "6c", 0, 0, 0.372], ["Np", "3a", 0, 0, 0], ["W", "9d", 0.5, 0, 0.5], ["O", "18h", 0.1222, 0.8778, 0.1782], ["O", "18h", 0.1437, 0.8563, 0.9327]], "relaxed_in": "r²SCAN+U (U = 1 eV on Np and 3 eV on W)", "before_relaxation": {"source": "a calculated one from the Alexandria database", "space_group": "R-3m", "cell": {"a": 7.454, "c": 18.885}, "sites": [["Rb", "6c", 0, 0, 0.3721], ["Np", "3a", 0, 0, 0], ["W", "9d", 0.5, 0, 0.5], ["O", "18h", 0.1235, 0.8765, 0.1813], ["O", "18h", 0.1367, 0.8633, 0.9344]]}}, "values": {"formation_energy_eV_per_atom": -2.471, "energy_above_hull_meV_per_atom": 51, "band_gap_eV": 1.44, "gap_is_direct": false, "least_direct_gap_eV": 1.6, "density_g_per_cm3": 6.51, "volume_Å3_per_atom": 16.32, "magnetic_order": "antiferromagnetic", "kind_of_order_is_decided_in_this_method": true, "net_moment_μB_per_formula_unit": 0.0, "band_gap_with_spin_orbit_eV": 1.14, "dimensions_of_bonding": 3, "is_polar": false, "nearest_neighbours_Å": {"W–O": 1.89, "Np–O": 2.23, "Rb–O": 3.13}, "neighbours": {"Rb": "15 O at 3.13 to 3.76 Å [3 more O at 3.96 Å]", "Np": "6 O at 2.23 Å [NpO₆ octahedron]", "W": "6 O (2 at 1.89 and 4 at 1.92 Å) [WO₆ octahedron]", "O1": "2 W at 1.92 Å (147° apart) and 2 Rb at 3.47 and 3.76 Å", "O2": "1 W at 1.89 Å, 1 Np at 2.23 Å and 3 Rb (1 at 3.13 and 2 at 3.73 Å)"}, "shortest_distances_of_other_pairs_Å": {"W–W": 3.68, "Np–W": 3.78}, "lowest_mixture_of_other_formulas": [{"formula": "Rb2W4O13", "space_group": "P1", "share_of_atoms": 0.528, "formation_energy_eV_per_atom": -2.284, "structure_is_by_analogy": true}, {"formula": "Rb2W2O7", "space_group": "P2_1/c", "share_of_atoms": 0.306, "formation_energy_eV_per_atom": -2.314, "structure_is_from": "the Materials Project"}, {"formula": "NpO2", "space_group": "Fm-3m", "share_of_atoms": 0.167, "formation_energy_eV_per_atom": -3.662, "structure_is_from": "the Materials Project"}], "energy_above_that_mixture_meV_per_atom": 51}, "notes_on_the_results": {"notes": ["Through its 6 O, Np shares corners with 6 W. Through its 6 O, W shares corners with 2 Np and 4 W (W–O–W 147°). That count leaves out Rb.", "An order of the f orbitals shifts atoms by up to 0.02 Å, which is averaged out in the structure that is given.", "Occupations of the f and d shells' natural orbitals, out of 1 for each spin, with U = 1 eV on Np and 3 eV on W: Np, majority 0.99, 0.98, 0.97, 0.14, 0.13, 0.10, 0.03 and minority 0.10 × 3, 0.04, 0.03 × 2, 0.00; W, 0.40, 0.38, 0.35, 0.34, 0.31 in both spins. These 5f orbitals are found without spin–orbit coupling, which would mix them, so the real states are combinations of them.", "The electrons with a U may settle in several states, and this is the lowest that a search found in this cell. The orbitals with a U have less symmetry than the starting structure, and the atoms were free to follow.", "Its band edges weren't searched for again with spin–orbit coupling, so its gap with that may be too wide."]}, "run_times": {"relaxation_and_ground_state": ["The learned potential PET-OMat, first guess at the structure, which DFT may not use (18 atoms): 9 s on 4 vCPUs (Intel Xeon).", "r²SCAN+U single point, 14 runs: from 25 s (18 atoms, 4×4×4 k-mesh, light settings) to 9.2 min (36 atoms, 8 k-points, spin-polarised, light settings) on 4 vCPUs (Intel Xeon), summing to 35 min.", "r²SCAN+U single point, 14 runs (spin-polarised): from 17 s (18 atoms, 4×4×4 k-mesh, light settings) to 5.8 min (18 atoms, 5×5×5 k-mesh) on 16 vCPUs, summing to 28 min.", "r²SCAN+U single point (36 atoms, 150 k-points, spin-polarised): 5.8 min on 32 vCPUs (AMD EPYC).", "r²SCAN+U search for the lowest filling of the orbitals, 2 runs (spin-polarised, light settings): 2.6 min (36 atoms, 4 k-points) and 13 min (18 atoms, 2×2×2 k-mesh) on 4 vCPUs (Intel Xeon).", "r²SCAN+U relaxation, 3 runs (spin-polarised): from 1.7 min (18 atoms, 5×5×5 k-mesh, 6 steps) to 7.0 min (18 atoms, 72 k-points, 10 steps) on 16 vCPUs, summing to 11 min.", "r²SCAN+U single point with band energies, 4 runs (36 atoms, spin-polarised): from 54 s (12 k-points, bands at 12 k-points) to 4.1 min (150 k-points, bands at 30 k-points) on 16 vCPUs, summing to 10 min.", "r²SCAN+U+SOC single point with band energies (36 atoms, 12 k-points, bands at 12 k-points): 8.6 min on 16 vCPUs (Intel Xeon).", "Together these used 22 vCPU-hours."]}}